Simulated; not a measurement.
{"series": "Core levels after adsorption of Si(OEt)4 on hydroxylated crystalline oxides", "what_changes": "the oxide", "about": "These values are gathered from the members' own records, and the series may have further members that aren't given here. A pair of members is compared in the methods that have both. The methods disagree on it if two put it in opposite orders, each by more than any stated margin, and it's otherwise too close to tell if one is within that margin. Signs are counted likewise. A percentage is null where the mean size is within the margin. Agreement between methods doesn't show that they're right.", "quantities": [{"quantity": "Si 2p3/2 binding energy from the clean face's vacuum level, in eV", "methods_and_checks": ["Plane-wave PAW DFT in VASP 6.6.1, as the difference of total energies with and without a core hole, corrected on a surface for the hole's periodic images. Each functional takes the same structure, which r²SCAN+rVV10 in our DFT code relaxed, mostly from a learned potential's proposal. Each element's binding energies are tied to one measured line, so the functionals' agreement on their size shows little, and it's their changes between members that test them. The runs have a frozen core, and on our test molecules r²SCAN's 2p shifts of Al, Si, P and S were on average 6 to 7% larger than all-electron PySCF's, by up to 0.6 eV, and some metals' were off by as large a share or more. A small shift whose initial- and final-state parts nearly cancel can be off by a larger one. A member with unlike atoms of an element gives the sort that its note names. Unless the quantity names an element, that atom can be of another element from one member to the next, as the one that binds comes first. Outside metals each face has its own zero, its vacuum level, so a change of binding energy between faces includes that of their potentials, and spectra wouldn't show it as it stands. Members can differ in their site and coverage, and their own records have the known errors."], "members": [{"member": "hydroxylated α-Al₂O₃(0001), with 15.3 bridging OH per nm²", "note": "2p3/2 of Si in Si(OEt)4 (which has no bond to the surface), bonded to 4 O; its sort is unchecked against measurements", "r²SCAN": 107.05, "HSE06": 107.09, "PBEsol": 106.87}, {"member": "α-cristobalite SiO₂(101) with 4.9 single silanols per nm²", "note": "2p3/2 of Si in Si(OEt)4 (which has no bond to the surface), bonded to 4 O; its sort is unchecked against measurements", "r²SCAN": 108.39, "HSE06": 108.43, "PBEsol": 108.2}, {"member": "hydroxylated monoclinic ZrO₂(-111), with 4.5 bridging OH per nm²", "note": "2p3/2 of Si in Si(OEt)4, bonded to 4 O, and to O of the surface; its sort is unchecked against measurements", "r²SCAN": 107.65, "HSE06": 107.73, "PBEsol": 107.41}, {"member": "hydroxylated monoclinic HfO₂(-111), with 2.3 terminal OH and 2.3 bridging OH per nm²", "note": "2p3/2 of Si in Si(OEt)4, bonded to 4 O, and to 2 O of the surface; its sort is unchecked against measurements", "r²SCAN": 107.44, "HSE06": 107.48, "PBEsol": 107.19}], "agreement": {"margin": 0.1, "all methods": {"on_each_member's_sign": {"agree": 4, "disagree": 0}, "on_each_pair's_order": {"agree": 6, "disagree": 0}}, "HSE06 against r²SCAN": {"on_each_member's_sign": {"agree": 4, "disagree": 0}, "on_each_pair's_order": {"agree": 6, "disagree": 0}, "mean_difference": 0.05, "mean_absolute_difference_as_percent_of_the_mean_size": 0.0, "mean_absolute_difference_in_changes_between_members_as_percent_of_their_mean_size": 2.8}, "PBEsol against r²SCAN": {"on_each_member's_sign": {"agree": 4, "disagree": 0}, "on_each_pair's_order": {"agree": 6, "disagree": 0}, "mean_difference": -0.215, "mean_absolute_difference_as_percent_of_the_mean_size": 0.2, "mean_absolute_difference_in_changes_between_members_as_percent_of_their_mean_size": 6.1}}}, {"quantity": "shift from free Si(OEt)4's Si bonded to 4 O, in eV", "methods_and_checks": ["Plane-wave PAW DFT in VASP 6.6.1, as the difference of total energies with and without a core hole, corrected on a surface for the hole's periodic images. Each functional takes the same structure, which r²SCAN+rVV10 in our DFT code relaxed, mostly from a learned potential's proposal. Each element's binding energies are tied to one measured line, so the functionals' agreement on their size shows little, and it's their changes between members that test them. The runs have a frozen core, and on our test molecules r²SCAN's 2p shifts of Al, Si, P and S were on average 6 to 7% larger than all-electron PySCF's, by up to 0.6 eV, and some metals' were off by as large a share or more. A small shift whose initial- and final-state parts nearly cancel can be off by a larger one. A member with unlike atoms of an element gives the sort that its note names. Unless the quantity names an element, that atom can be of another element from one member to the next, as the one that binds comes first. Outside metals each face has its own zero, its vacuum level, so a change of binding energy between faces includes that of their potentials, and spectra wouldn't show it as it stands. Members can differ in their site and coverage, and their own records have the known errors."], "members": [{"member": "hydroxylated α-Al₂O₃(0001), with 15.3 bridging OH per nm²", "note": "2p3/2 of Si in Si(OEt)4 (which has no bond to the surface), bonded to 4 O; counted from free Si(OEt)4's Si bonded to 4 O; its sort is unchecked against measurements", "r²SCAN": -0.45, "HSE06": -0.46, "PBEsol": -0.49}, {"member": "α-cristobalite SiO₂(101) with 4.9 single silanols per nm²", "note": "2p3/2 of Si in Si(OEt)4 (which has no bond to the surface), bonded to 4 O; counted from free Si(OEt)4's Si bonded to 4 O; its sort is unchecked against measurements", "r²SCAN": 0.88, "HSE06": 0.88, "PBEsol": 0.84}, {"member": "hydroxylated monoclinic ZrO₂(-111), with 4.5 bridging OH per nm²", "note": "2p3/2 of Si in Si(OEt)4, bonded to 4 O, and to O of the surface; counted from free Si(OEt)4's Si bonded to 4 O; its sort is unchecked against measurements", "r²SCAN": 0.15, "HSE06": 0.18, "PBEsol": 0.05}, {"member": "hydroxylated monoclinic HfO₂(-111), with 2.3 terminal OH and 2.3 bridging OH per nm²", "note": "2p3/2 of Si in Si(OEt)4, bonded to 4 O, and to 2 O of the surface; counted from free Si(OEt)4's Si bonded to 4 O; its sort is unchecked against measurements", "r²SCAN": -0.06, "HSE06": -0.07, "PBEsol": -0.17}], "agreement": {"margin": 0.1, "all methods": {"on_each_member's_sign": {"agree": 2, "disagree": 0, "too_close_to_tell": 2}, "on_each_pair's_order": {"agree": 6, "disagree": 0}}, "HSE06 against r²SCAN": {"on_each_member's_sign": {"agree": 3, "disagree": 0, "too_close_to_tell": 1}, "on_each_pair's_order": {"agree": 6, "disagree": 0}, "mean_difference": 0.0025, "mean_absolute_difference_as_percent_of_the_mean_size": 3.2, "mean_absolute_difference_in_changes_between_members_as_percent_of_their_mean_size": 3.1}, "PBEsol against r²SCAN": {"on_each_member's_sign": {"agree": 2, "disagree": 0, "too_close_to_tell": 2}, "on_each_pair's_order": {"agree": 6, "disagree": 0}, "mean_difference": -0.0725, "mean_absolute_difference_as_percent_of_the_mean_size": 18.8, "mean_absolute_difference_in_changes_between_members_as_percent_of_their_mean_size": 6.4}}}, {"quantity": "O 1s binding energy from the clean face's vacuum level, in eV", "methods_and_checks": ["Plane-wave PAW DFT in VASP 6.6.1, as the difference of total energies with and without a core hole, corrected on a surface for the hole's periodic images. Each functional takes the same structure, which r²SCAN+rVV10 in our DFT code relaxed, mostly from a learned potential's proposal. Each element's binding energies are tied to one measured line, so the functionals' agreement on their size shows little, and it's their changes between members that test them. The runs have a frozen core, and on our test molecules r²SCAN's 2p shifts of Al, Si, P and S were on average 6 to 7% larger than all-electron PySCF's, by up to 0.6 eV, and some metals' were off by as large a share or more. A small shift whose initial- and final-state parts nearly cancel can be off by a larger one. A member with unlike atoms of an element gives the sort that its note names. Unless the quantity names an element, that atom can be of another element from one member to the next, as the one that binds comes first. Outside metals each face has its own zero, its vacuum level, so a change of binding energy between faces includes that of their potentials, and spectra wouldn't show it as it stands. Members can differ in their site and coverage, and their own records have the known errors."], "members": [{"member": "hydroxylated α-Al₂O₃(0001), with 15.3 bridging OH per nm²", "note": "1s of O in Si(OEt)4 (which has no bond to the surface), bonded to C and Si; its sort is unchecked against measurements", "r²SCAN": 537.03, "HSE06": 537.0, "PBEsol": 537.09}, {"member": "α-cristobalite SiO₂(101) with 4.9 single silanols per nm²", "note": "1s of O in Si(OEt)4 (which has no bond to the surface), bonded to C and Si; its sort is unchecked against measurements", "r²SCAN": 538.3, "HSE06": 538.28, "PBEsol": 538.38}, {"member": "hydroxylated monoclinic ZrO₂(-111), with 4.5 bridging OH per nm²", "note": "1s of O in Si(OEt)4, bonded to C and Si, and to Zr of the surface; its sort is unchecked against measurements", "r²SCAN": 537.14, "HSE06": 537.15, "PBEsol": 537.21}, {"member": "hydroxylated monoclinic HfO₂(-111), with 2.3 terminal OH and 2.3 bridging OH per nm²", "note": "1s of O in Si(OEt)4, bonded to C and Si, and to Hf of the surface; its sort is unchecked against measurements", "r²SCAN": 536.75, "HSE06": 536.73, "PBEsol": 536.84}], "agreement": {"margin": 0.1, "all methods": {"on_each_member's_sign": {"agree": 4, "disagree": 0}, "on_each_pair's_order": {"agree": 6, "disagree": 0}}, "HSE06 against r²SCAN": {"on_each_member's_sign": {"agree": 4, "disagree": 0}, "on_each_pair's_order": {"agree": 6, "disagree": 0}, "mean_difference": -0.015, "mean_absolute_difference_as_percent_of_the_mean_size": 0.0, "mean_absolute_difference_in_changes_between_members_as_percent_of_their_mean_size": 2.5}, "PBEsol against r²SCAN": {"on_each_member's_sign": {"agree": 4, "disagree": 0}, "on_each_pair's_order": {"agree": 6, "disagree": 0}, "mean_difference": 0.075, "mean_absolute_difference_as_percent_of_the_mean_size": 0.0, "mean_absolute_difference_in_changes_between_members_as_percent_of_their_mean_size": 2.1}}}, {"quantity": "shift from free Si(OEt)4's O bonded to C and Si, in eV", "methods_and_checks": ["Plane-wave PAW DFT in VASP 6.6.1, as the difference of total energies with and without a core hole, corrected on a surface for the hole's periodic images. Each functional takes the same structure, which r²SCAN+rVV10 in our DFT code relaxed, mostly from a learned potential's proposal. Each element's binding energies are tied to one measured line, so the functionals' agreement on their size shows little, and it's their changes between members that test them. The runs have a frozen core, and on our test molecules r²SCAN's 2p shifts of Al, Si, P and S were on average 6 to 7% larger than all-electron PySCF's, by up to 0.6 eV, and some metals' were off by as large a share or more. A small shift whose initial- and final-state parts nearly cancel can be off by a larger one. A member with unlike atoms of an element gives the sort that its note names. Unless the quantity names an element, that atom can be of another element from one member to the next, as the one that binds comes first. Outside metals each face has its own zero, its vacuum level, so a change of binding energy between faces includes that of their potentials, and spectra wouldn't show it as it stands. Members can differ in their site and coverage, and their own records have the known errors."], "members": [{"member": "hydroxylated α-Al₂O₃(0001), with 15.3 bridging OH per nm²", "note": "1s of O in Si(OEt)4 (which has no bond to the surface), bonded to C and Si; counted from free Si(OEt)4's O bonded to C and Si; its sort is unchecked against measurements", "r²SCAN": -0.53, "HSE06": -0.54, "PBEsol": -0.57}, {"member": "α-cristobalite SiO₂(101) with 4.9 single silanols per nm²", "note": "1s of O in Si(OEt)4 (which has no bond to the surface), bonded to C and Si; counted from free Si(OEt)4's O bonded to C and Si; its sort is unchecked against measurements", "r²SCAN": 0.75, "HSE06": 0.74, "PBEsol": 0.72}, {"member": "hydroxylated monoclinic ZrO₂(-111), with 4.5 bridging OH per nm²", "note": "1s of O in Si(OEt)4, bonded to C and Si, and to Zr of the surface; counted from free Si(OEt)4's O bonded to C and Si; its sort is unchecked against measurements", "r²SCAN": -0.42, "HSE06": -0.39, "PBEsol": -0.46}, {"member": "hydroxylated monoclinic HfO₂(-111), with 2.3 terminal OH and 2.3 bridging OH per nm²", "note": "1s of O in Si(OEt)4, bonded to C and Si, and to Hf of the surface; counted from free Si(OEt)4's O bonded to C and Si; its sort is unchecked against measurements", "r²SCAN": -0.81, "HSE06": -0.81, "PBEsol": -0.82}], "agreement": {"margin": 0.1, "all methods": {"on_each_member's_sign": {"agree": 4, "disagree": 0}, "on_each_pair's_order": {"agree": 6, "disagree": 0}}, "HSE06 against r²SCAN": {"on_each_member's_sign": {"agree": 4, "disagree": 0}, "on_each_pair's_order": {"agree": 6, "disagree": 0}, "mean_difference": 0.0025, "mean_absolute_difference_as_percent_of_the_mean_size": 2.0, "mean_absolute_difference_in_changes_between_members_as_percent_of_their_mean_size": 2.7}, "PBEsol against r²SCAN": {"on_each_member's_sign": {"agree": 4, "disagree": 0}, "on_each_pair's_order": {"agree": 6, "disagree": 0}, "mean_difference": -0.03, "mean_absolute_difference_as_percent_of_the_mean_size": 4.8, "mean_absolute_difference_in_changes_between_members_as_percent_of_their_mean_size": 2.1}}}, {"quantity": "C 1s binding energy from the clean face's vacuum level, in eV", "methods_and_checks": ["Plane-wave PAW DFT in VASP 6.6.1, as the difference of total energies with and without a core hole, corrected on a surface for the hole's periodic images. Each functional takes the same structure, which r²SCAN+rVV10 in our DFT code relaxed, mostly from a learned potential's proposal. Each element's binding energies are tied to one measured line, so the functionals' agreement on their size shows little, and it's their changes between members that test them. The runs have a frozen core, and on our test molecules r²SCAN's 2p shifts of Al, Si, P and S were on average 6 to 7% larger than all-electron PySCF's, by up to 0.6 eV, and some metals' were off by as large a share or more. A small shift whose initial- and final-state parts nearly cancel can be off by a larger one. A member with unlike atoms of an element gives the sort that its note names. Unless the quantity names an element, that atom can be of another element from one member to the next, as the one that binds comes first. Outside metals each face has its own zero, its vacuum level, so a change of binding energy between faces includes that of their potentials, and spectra wouldn't show it as it stands. Members can differ in their site and coverage, and their own records have the known errors."], "members": [{"member": "hydroxylated α-Al₂O₃(0001), with 15.3 bridging OH per nm²", "note": "1s of C in Si(OEt)4 (which has no bond to the surface), bonded to 2 H, O and C; its sort is unchecked against measurements", "r²SCAN": 291.15, "HSE06": 291.2, "PBEsol": 291.1}, {"member": "α-cristobalite SiO₂(101) with 4.9 single silanols per nm²", "note": "1s of C in Si(OEt)4 (which has no bond to the surface), bonded to 2 H, O and C; its sort is unchecked against measurements", "r²SCAN": 292.44, "HSE06": 292.49, "PBEsol": 292.4}, {"member": "hydroxylated monoclinic ZrO₂(-111), with 4.5 bridging OH per nm²", "note": "1s of C in Si(OEt)4, bonded to 2 H, O and C; its sort is unchecked against measurements", "r²SCAN": 291.42, "HSE06": 291.48, "PBEsol": 291.35}, {"member": "hydroxylated monoclinic HfO₂(-111), with 2.3 terminal OH and 2.3 bridging OH per nm²", "note": "1s of C in Si(OEt)4, bonded to 2 H, O and C; its sort is unchecked against measurements", "r²SCAN": 291.33, "HSE06": 291.38, "PBEsol": 291.31}], "agreement": {"margin": 0.1, "all methods": {"on_each_member's_sign": {"agree": 4, "disagree": 0}, "on_each_pair's_order": {"agree": 5, "disagree": 0, "too_close_to_tell": 1}}, "HSE06 against r²SCAN": {"on_each_member's_sign": {"agree": 4, "disagree": 0}, "on_each_pair's_order": {"agree": 5, "disagree": 0, "too_close_to_tell": 1}, "mean_difference": 0.0525, "mean_absolute_difference_as_percent_of_the_mean_size": 0.0, "mean_absolute_difference_in_changes_between_members_as_percent_of_their_mean_size": 0.8}, "PBEsol against r²SCAN": {"on_each_member's_sign": {"agree": 4, "disagree": 0}, "on_each_pair's_order": {"agree": 5, "disagree": 0, "too_close_to_tell": 1}, "mean_difference": -0.045, "mean_absolute_difference_as_percent_of_the_mean_size": 0.0, "mean_absolute_difference_in_changes_between_members_as_percent_of_their_mean_size": 4.0}}}, {"quantity": "shift from free Si(OEt)4's C bonded to 2 H, O and C, in eV", "methods_and_checks": ["Plane-wave PAW DFT in VASP 6.6.1, as the difference of total energies with and without a core hole, corrected on a surface for the hole's periodic images. Each functional takes the same structure, which r²SCAN+rVV10 in our DFT code relaxed, mostly from a learned potential's proposal. Each element's binding energies are tied to one measured line, so the functionals' agreement on their size shows little, and it's their changes between members that test them. The runs have a frozen core, and on our test molecules r²SCAN's 2p shifts of Al, Si, P and S were on average 6 to 7% larger than all-electron PySCF's, by up to 0.6 eV, and some metals' were off by as large a share or more. A small shift whose initial- and final-state parts nearly cancel can be off by a larger one. A member with unlike atoms of an element gives the sort that its note names. Unless the quantity names an element, that atom can be of another element from one member to the next, as the one that binds comes first. Outside metals each face has its own zero, its vacuum level, so a change of binding energy between faces includes that of their potentials, and spectra wouldn't show it as it stands. Members can differ in their site and coverage, and their own records have the known errors."], "members": [{"member": "hydroxylated α-Al₂O₃(0001), with 15.3 bridging OH per nm²", "note": "1s of C in Si(OEt)4 (which has no bond to the surface), bonded to 2 H, O and C; counted from free Si(OEt)4's C bonded to 2 H, O and C; its sort is unchecked against measurements", "r²SCAN": -0.85, "HSE06": -0.84, "PBEsol": -0.89}, {"member": "α-cristobalite SiO₂(101) with 4.9 single silanols per nm²", "note": "1s of C in Si(OEt)4 (which has no bond to the surface), bonded to 2 H, O and C; counted from free Si(OEt)4's C bonded to 2 H, O and C; its sort is unchecked against measurements", "r²SCAN": 0.44, "HSE06": 0.45, "PBEsol": 0.41}, {"member": "hydroxylated monoclinic ZrO₂(-111), with 4.5 bridging OH per nm²", "note": "1s of C in Si(OEt)4, bonded to 2 H, O and C; counted from free Si(OEt)4's C bonded to 2 H, O and C; its sort is unchecked against measurements", "r²SCAN": -0.58, "HSE06": -0.56, "PBEsol": -0.64}, {"member": "hydroxylated monoclinic HfO₂(-111), with 2.3 terminal OH and 2.3 bridging OH per nm²", "note": "1s of C in Si(OEt)4, bonded to 2 H, O and C; counted from free Si(OEt)4's C bonded to 2 H, O and C; its sort is unchecked against measurements", "r²SCAN": -0.66, "HSE06": -0.66, "PBEsol": -0.68}], "agreement": {"margin": 0.1, "all methods": {"on_each_member's_sign": {"agree": 4, "disagree": 0}, "on_each_pair's_order": {"agree": 5, "disagree": 0, "too_close_to_tell": 1}}, "HSE06 against r²SCAN": {"on_each_member's_sign": {"agree": 4, "disagree": 0}, "on_each_pair's_order": {"agree": 5, "disagree": 0, "too_close_to_tell": 1}, "mean_difference": 0.01, "mean_absolute_difference_as_percent_of_the_mean_size": 1.6, "mean_absolute_difference_in_changes_between_members_as_percent_of_their_mean_size": 1.5}, "PBEsol against r²SCAN": {"on_each_member's_sign": {"agree": 4, "disagree": 0}, "on_each_pair's_order": {"agree": 5, "disagree": 0, "too_close_to_tell": 1}, "mean_difference": -0.0375, "mean_absolute_difference_as_percent_of_the_mean_size": 5.9, "mean_absolute_difference_in_changes_between_members_as_percent_of_their_mean_size": 3.3}}}, {"quantity": "shift from free Si(OEt)4's C bonded to 3 H and C, in eV", "methods_and_checks": ["Plane-wave PAW DFT in VASP 6.6.1, as the difference of total energies with and without a core hole, corrected on a surface for the hole's periodic images. Each functional takes the same structure, which r²SCAN+rVV10 in our DFT code relaxed, mostly from a learned potential's proposal. Each element's binding energies are tied to one measured line, so the functionals' agreement on their size shows little, and it's their changes between members that test them. The runs have a frozen core, and on our test molecules r²SCAN's 2p shifts of Al, Si, P and S were on average 6 to 7% larger than all-electron PySCF's, by up to 0.6 eV, and some metals' were off by as large a share or more. A small shift whose initial- and final-state parts nearly cancel can be off by a larger one. A member with unlike atoms of an element gives the sort that its note names. Unless the quantity names an element, that atom can be of another element from one member to the next, as the one that binds comes first. Outside metals each face has its own zero, its vacuum level, so a change of binding energy between faces includes that of their potentials, and spectra wouldn't show it as it stands. Members can differ in their site and coverage, and their own records have the known errors."], "members": [{"member": "hydroxylated α-Al₂O₃(0001), with 15.3 bridging OH per nm²", "note": "1s of C in Si(OEt)4 (which has no bond to the surface), bonded to 3 H and C; counted from free Si(OEt)4's C bonded to 3 H and C; its sort is unchecked against measurements", "r²SCAN": -0.81, "HSE06": -0.81, "PBEsol": -0.85}, {"member": "α-cristobalite SiO₂(101) with 4.9 single silanols per nm²", "note": "1s of C in Si(OEt)4 (which has no bond to the surface), bonded to 3 H and C; counted from free Si(OEt)4's C bonded to 3 H and C; its sort is unchecked against measurements", "r²SCAN": 0.22, "HSE06": 0.22, "PBEsol": 0.17}, {"member": "hydroxylated monoclinic ZrO₂(-111), with 4.5 bridging OH per nm²", "note": "1s of C in Si(OEt)4, bonded to 3 H and C; counted from free Si(OEt)4's C bonded to 3 H and C; its sort is unchecked against measurements", "r²SCAN": -0.46, "HSE06": -0.44, "PBEsol": -0.51}, {"member": "hydroxylated monoclinic HfO₂(-111), with 2.3 terminal OH and 2.3 bridging OH per nm²", "note": "1s of C in Si(OEt)4, bonded to 3 H and C; counted from free Si(OEt)4's C bonded to 3 H and C; its sort is unchecked against measurements", "r²SCAN": -0.7, "HSE06": -0.69, "PBEsol": -0.75}], "agreement": {"margin": 0.1, "all methods": {"on_each_member's_sign": {"agree": 4, "disagree": 0}, "on_each_pair's_order": {"agree": 5, "disagree": 0, "too_close_to_tell": 1}}, "HSE06 against r²SCAN": {"on_each_member's_sign": {"agree": 4, "disagree": 0}, "on_each_pair's_order": {"agree": 6, "disagree": 0}, "mean_difference": 0.0075, "mean_absolute_difference_as_percent_of_the_mean_size": 1.4, "mean_absolute_difference_in_changes_between_members_as_percent_of_their_mean_size": 2.1}, "PBEsol against r²SCAN": {"on_each_member's_sign": {"agree": 4, "disagree": 0}, "on_each_pair's_order": {"agree": 5, "disagree": 0, "too_close_to_tell": 1}, "mean_difference": -0.0475, "mean_absolute_difference_as_percent_of_the_mean_size": 8.7, "mean_absolute_difference_in_changes_between_members_as_percent_of_their_mean_size": 0.9}}}, {"quantity": "shift from the substrate's own line, of a surface atom that the species has changed, in eV", "methods_and_checks": ["Plane-wave PAW DFT in VASP 6.6.1, as the difference of total energies with and without a core hole, corrected on a surface for the hole's periodic images. Each functional takes the same structure, which r²SCAN+rVV10 in our DFT code relaxed, mostly from a learned potential's proposal. Each element's binding energies are tied to one measured line, so the functionals' agreement on their size shows little, and it's their changes between members that test them. The runs have a frozen core, and on our test molecules r²SCAN's 2p shifts of Al, Si, P and S were on average 6 to 7% larger than all-electron PySCF's, by up to 0.6 eV, and some metals' were off by as large a share or more. A small shift whose initial- and final-state parts nearly cancel can be off by a larger one. A member with unlike atoms of an element gives the sort that its note names. Unless the quantity names an element, that atom can be of another element from one member to the next, as the one that binds comes first. Outside metals each face has its own zero, its vacuum level, so a change of binding energy between faces includes that of their potentials, and spectra wouldn't show it as it stands. Members can differ in their site and coverage, and their own records have the known errors."], "members": [{"member": "hydroxylated monoclinic ZrO₂(-111), with 4.5 bridging OH per nm²", "note": "3d5/2 of surface Zr bonded to 6 O, and to O of the species; its sort is unchecked against measurements", "r²SCAN": 0.11, "HSE06": 0.13, "PBEsol": 0.1}, {"member": "hydroxylated monoclinic HfO₂(-111), with 2.3 terminal OH and 2.3 bridging OH per nm²", "note": "4f7/2 of surface Hf bonded to 6 O, and to O of the species; its sort is unchecked against measurements", "r²SCAN": -0.01, "HSE06": 0.01, "PBEsol": -0.02}], "agreement": {"margin": 0.1, "all methods": {"on_each_member's_sign": {"agree": 0, "disagree": 0, "too_close_to_tell": 2}, "on_each_pair's_order": {"agree": 1, "disagree": 0}}, "HSE06 against r²SCAN": {"on_each_member's_sign": {"agree": 1, "disagree": 0, "too_close_to_tell": 1}, "on_each_pair's_order": {"agree": 1, "disagree": 0}, "mean_difference": 0.02, "mean_absolute_difference_as_percent_of_the_mean_size": null, "mean_absolute_difference_in_changes_between_members_as_percent_of_their_mean_size": 0.0}, "PBEsol against r²SCAN": {"on_each_member's_sign": {"agree": 0, "disagree": 0, "too_close_to_tell": 2}, "on_each_pair's_order": {"agree": 1, "disagree": 0}, "mean_difference": -0.01, "mean_absolute_difference_as_percent_of_the_mean_size": null, "mean_absolute_difference_in_changes_between_members_as_percent_of_their_mean_size": 0.0}}}]}